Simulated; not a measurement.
{"formula": "LiYF4", "space_group": "I4_1/a", "property": "sound speeds, the Debye temperature, and rough estimates of the thermal conductivity", "method": {"name": "Christoffel's equation for sound, starting from the crystal as relaxed in r²SCAN+D4", "program": "dft", "run_in": "r²SCAN+D4", "by_quantity": ["Debye temperature, longitudinal speed of sound, transverse speed of sound: r²SCAN+D4, from the elastic constants"], "in_general": "The elastic constants, from strained cells in the ground state's own method, give the speeds and the Debye temperature. Cahill's model gives the conductivity of a glass, and Slack's formula a rough one for the crystal, with no scattering calculated and the anharmonicity guessed from Poisson's ratio. In our test on 51 measured crystals, with r²SCAN's elastic constants, Slack's was typically off by a factor of 2.6, either way. The ground state's own program gives the stresses. Our own scripts fit the elastic constants to them, and apply the published formulas."}, "structure": {"origin_choice": 2, "cell": {"a": 5.146, "c": 10.715}, "sites": [["Li", "4a", 0, 0.25, 0.125], ["Y", "4b", 0, 0.25, 0.625], ["F", "16f", 0.1636, 0.0299, 0.794]], "relaxed_in": "r²SCAN+D4", "starting_structure": "a measured one from the Crystallography Open Database"}, "values": {"longitudinal_sound_speed_of_a_polycrystal_in_km/s": 5.77, "shear_sound_speed_of_a_polycrystal_in_km/s": 2.9, "Debye_mean_of_the_sound_speeds_in_km/s": 3.22, "highest_sound_speed_in_any_direction_in_km/s": 6.57, "lowest_sound_speed_in_any_direction_in_km/s": 1.9, "acoustic_impedance_of_a_polycrystal_in_MRayl": 23.2, "Debye_temperature_from_the_elastic_constants_in_K": 421, "least_lattice_thermal_conductivity_at_300_K_by_Cahill's_model_in_W/(m_K)": 1.07, "lattice_thermal_conductivity_at_300_K_by_Slack's_formula_in_W/(m_K)": 2.4}, "notes_on_the_results": {"notes": ["Sound, from the elastic constants by the DFT code's r²SCAN+D4: in a polycrystal 5.77 km/s lengthwise and 2.90 in shear, from a bulk modulus of 88.9 GPa, a shear modulus of 33.8 GPa and a density of 4.02 g/cm³. Its acoustic impedance is 23.2 MRayl.", "The three waves' speeds in km/s are 5.67, 3.19 and 2.32 along a; 6.57, 3.19 and 3.19 along c. Over all directions they range from 1.90 to 6.57.", "Debye temperature: 421 K, from a mean speed of 3.22 km/s, which is over the single crystal's directions and weights the slowest waves most.", "Cahill's model gives 1.07 W/(m K) at 300 K for the conductivity that its lattice would have as a glass, which is roughly the least that it could have.", "Slack's formula gives 2.4 W/(m K) at 300 K, for 12 atoms in the primitive cell and a Grüneisen parameter of 1.98, which is only guessed from Poisson's ratio, 0.33. No scattering of phonons was calculated.", "A scan of these strained cells with the program dftd4 found no sharp step in D4."]}, "run_times": {"this_calculation": ["r²SCAN+D4 relaxation in a fixed cell for the elastic constants, 4 runs (12 atoms, 128 k-points): from 8 s (5 steps) to 33 s (6 steps) on 16 vCPUs (AMD EPYC), summing to 62 s.", "r²SCAN+D4 relaxation in a fixed cell for the elastic constants (12 atoms, 128 k-points, 1 step): 8 s on 4 vCPUs (AMD EPYC).", "dftd4, D4 dispersion coefficients under strain (12 atoms): 1 s on 4 vCPUs (Intel Xeon).", "Together these used 17 vCPU-minutes."]}}